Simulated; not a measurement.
{"formula": "FeGa3", "space_group": "P4_2/mnm", "property": "the band gap in LAK, TASK, mTASK or HLE17, semilocal stand-ins for a hybrid", "method": {"name": "a meta-GGA made for gaps, starting from the crystal as relaxed in r²SCAN", "program": "VASP 6.6.1", "settings": {"functional": "HLE17"}, "run_in": "HLE17", "in_general": "Each meta-GGA is self-consistent on the ground state's structure and magnetic order, without spin–orbit coupling. In our tests against measured gaps, mean errors for s–p semiconductors and wide-gap insulators were: TASK +0.1 and −0.5 eV, mTASK +0.4 and +0.5, LAK −0.2 and −2.4, HLE17 −0.3 and −1.7, and r²SCAN −0.6 and −2.5. All were low for oxides with empty d shells, and TASK averaged −0.7 in oxides and fluorides. VASP gives the levels, and our own scripts find the band edges. Any check in GPAW calls Libxc through a wrapper of our own for LAK and HLE17, and makes some of its PAW files afresh.", "caveats": ["HLE17's authors scaled its exchange and correlation empirically, partly to match semiconductors' measured band gaps, and this crystal may have been among those used."]}, "values": {"band_gap_in_HLE17_in_eV": 0.52, "excess_of_the_least_direct_gap_over_the_band_gap_in_HLE17_in_eV": 0.34}, "structure": {"cell": {"a": 6.185, "c": 6.495}, "sites": [["Fe", "4f", 0.157, 0.157, 0], ["Ga", "4c", 0, 0.5, 0], ["Ga", "8j", 0.3447, 0.3447, 0.2637]], "relaxed_in": "r²SCAN", "starting_structure": "a measured one from the Crystallography Open Database"}, "notes_on_the_results": {"notes": ["Band gap in HLE17, by VASP, on the structure that r²SCAN gave: 0.52 eV, indirect, from a point near k = (0.44, 0.44, 0.5) to a point near k = (0, 0, 0.39). The least direct gap is 0.86 eV, at a point near k = (0.33, 0.33, 0). Here k is in the reciprocal axes of the conventional cell.", "Band gap in r²SCAN itself, by our DFT code in the ground state: 0.61 eV, indirect, from A to a point near k = (0, 0, 0.39)."]}, "run_times": {"this_calculation": ["VASP, HLE17 ground state and band-edge search (16 atoms, 5×5×5 k-mesh): 31 min on 16 vCPUs (AMD EPYC)."]}}